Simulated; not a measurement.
{"formula": "FeAsP", "space_group": "Pmn2_1", "property": "band gap", "method": {"name": "HSE06, without phonons or spin–orbit coupling, but for the values that name the coupling", "program": "dft", "known_error": "In our tests on eight compounds of Cr, Fe, Co or Ni without moments, HSE06's gap was always wider than the measured one, by 0.5 to 2.3 eV, about as much as it lay above plain r²SCAN's."}, "notes": ["If this gap lies between the filled and the empty d levels of Fe, HSE06 may overstate it, since in pyrite it sets such levels over 1 eV farther apart than GW does (Zhang and Jiang, 2021, Front. Chem. 9, 747972).", "HSE06's band edges were sought on its k-mesh, at points where the ground state's bands lie at or near their edges, and where its own levels pointed to a narrower gap. So a place that symmetry doesn't fix is usually taken from those bands, and is only rough.", "Coordinates of k are in the reciprocal axes of the conventional cell.", "The remaining notes are on the crystal's structure and ground state.", "r²SCAN puts the magnetic metals Cr, Fe and Co too low in energy beside many of their compounds, so one that has been made can seem unstable, most of all where that element is among its competing phases."], "structure": {"cell": {"a": 2.796, "b": 5.808, "c": 5.088}, "sites": [["Fe", "2a", 0, 0.2355, 0], ["As", "2a", 0, 0.6192, 0.1627], ["P", "2a", 0, 0.8879, 0.8124]], "relaxed_in": "r²SCAN", "starting_structure": "a calculated one from the Open Quantum Materials Database"}, "values": {"band_gap_eV": 1.36, "gap_type": "indirect", "valence_top_at": "zone-boundary point k = (0.5, 0.5, 0.5)", "conduction_bottom_at": "near k = (0.28, 0, 0)", "least_direct_gap_eV": 1.72, "least_direct_gap_at": "near k = (0.28, 0.29, 0)", "band_gap_with_spin_orbit_eV": 1.35}, "ground_state": {"method": "r²SCAN", "program": "dft", "energy_above_hull_meV_per_atom": 31, "band_gap_eV": 0.41, "magnetic_order": "none"}, "notes_on_the_results": {"notes": ["The gap with spin–orbit coupling is HSE06's, less the 0.01 eV that the coupling takes from the gap in r²SCAN on this structure."]}, "run_times": {"this_property": ["HSE06 single point with band energies (6 atoms, 250 k-points, bands at 11 k-points): 20 s on 16 vCPUs (AMD EPYC).", "r²SCAN+SOC single point with band energies (6 atoms, 168 k-points, with a search for the band edges over many further k-points): 15 s on 16 vCPUs (AMD EPYC).", "Together these used 9.3 vCPU-minutes.", "Of these, the runs added for a study of the band edges with spin–orbit coupling (methods run: r²SCAN+SOC) used 4.0 vCPU-minutes.", "A calculation may also rest on runs that weren't added for it."]}}